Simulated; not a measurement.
{"formula": "V2GeC", "space_group": "P6_3/mmc", "property": "the elastic constants, and the bulk, shear and Young's moduli", "method": {"name": "small strains, starting from the crystal as relaxed in vdW-DF-cx", "program": "VASP 6.6.1", "run_in": "vdW-DF-cx", "as_run": ["VASP strained the relaxed crystal, in vdW-DF-cx."], "in_general": "The cell is strained slightly along each independent direction, its atoms are relaxed, and the elastic constants are read from the stresses, in the ground state's own method and magnetic order. The moduli are Hill's means for a dense polycrystal at 0 K. They say how a perfect crystal gives at first, and nothing of when it yields or breaks. Our DFT code, VASP or ABINIT gives the forces and stresses, and our own scripts fit the constants to them. Outside our DFT code they also relax the atoms, and they correct VASP's stress for its cutoff."}, "notes": ["VASP strained the relaxed crystal, in vdW-DF-cx."], "structure": {"cell": {"a": 2.981, "c": 12.061}, "sites": [["V", "4f", "1/3", "2/3", 0.5887], ["Ge", "2c", "1/3", "2/3", 0.25], ["C", "2a", 0, 0, 0]], "relaxed_in": "vdW-DF-cx", "starting_structure": "a calculated one from the Materials Project"}, "values": {"bulk_modulus_in_GPa": 195, "shear_modulus_in_GPa": 109, "Young's_modulus_in_GPa": 275}, "notes_on_the_results": {"notes": ["Elastic constants in GPa (atoms relaxed under strains of about 2%, x along a and y in the plane of a and b): C₁₁ = 305, C₁₂ = 133, C₁₃ = 145, C₃₃ = 299, C₄₄ = 163.", "A polycrystal, by Hill's mean: bulk modulus 195 GPa, shear modulus 109 GPa, Young's modulus 275 GPa, Poisson's ratio 0.27."]}, "run_times": {"this_calculation": ["The learned potential PET-OMat, finite-difference Hessian to precondition DFT's relaxation, 4 runs (8 atoms): 7 to 8 s each on 4 vCPUs (Intel Xeon), summing to 30 s.", "VASP, vdW-DF-cx relaxation in a fixed cell for the elastic constants, 4 runs (8 atoms, 3,174 k-points): from 8.8 min (3 steps) to 62 min (4 steps) on 16 vCPUs, summing to 2.1 h.", "Together these used 34 vCPU-hours."]}}